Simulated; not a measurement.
{"formula": "Rb2HgCdF6", "space_group": "Fm-3m", "property": "spin–orbit splittings at the band edges", "method": {"name": "r²SCAN with spin–orbit coupling", "program": "dft", "known_error": "In our tests on 11 semiconductors with no atom heavier than tellurium, r²SCAN's split-off energies were typically 5% under the measured ones (in Carrier and Wei, arXiv:cond-mat/0403409), while its gaps are usually too narrow, and its spin splittings have had only one test against measurement (Sakano et al., arXiv:1205.3005)."}, "notes": ["The bands, and so the gap, were made self-consistent with spin–orbit coupling, with no atom moved.", "The crystal has an inversion, which with time reversal keeps every level twofold, so no band's spins are split.", "The remaining notes are on the crystal's structure and ground state.", "The gap of a halide in r²SCAN is typically 25 to 35% too narrow, by our tests."], "structure": {"cell": {"a": 8.956}, "sites": [["Rb", "8c", 0.25, 0.25, 0.25], ["Hg", "4a", 0, 0, 0], ["Cd", "4b", 0.5, 0.5, 0.5], ["F", "24e", 0.2543, 0, 0]], "relaxed_in": "r²SCAN", "starting_structure": "a calculated one from the Alexandria database"}, "values": {"r²SCAN_gap_without_the_coupling_eV": 2.34, "r²SCAN_gap_with_the_coupling_eV": 2.26, "valence_top_at": "Γ", "conduction_bottom_at": "Γ", "valence_spin_splitting_meV": 0, "valence_spin_splitting_coefficient_α_eV_Å": 0, "conduction_spin_splitting_meV": 0, "conduction_spin_splitting_coefficient_α_eV_Å": 0}, "ground_state": {"method": "r²SCAN", "program": "dft", "energy_above_hull_meV_per_atom": 7, "magnetic_order": "none"}, "notes_on_the_results": {"notes": ["Without the coupling, neither edge is a threefold level that lies clear of the other bands, so no split-off energy is given."]}, "run_times": {"this_property": ["r²SCAN+SOC single point with band energies (10 atoms, 4×4×4 k-mesh, with a search for the band edges over many further k-points): 5 s on 16 vCPUs (Intel Xeon)."]}}